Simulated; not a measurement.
{"formula": "PbSnTe2", "space_group": "R3m", "property": "point defect", "of": {"defect": "Sn on Pb's site"}, "method": {"name": "HSE06 supercell at one k-point, with the atoms held where r²SCAN+rVV10 left them after a search in PBEsol, and corrected for its size", "program": "VASP 6.6.1, with our DFT code for the band gap and the permittivities, and pydefect 0.10.1 for the correction", "known_error": "This sort of defect wasn't checked systematically, but donors' levels deeper than 0.1 eV were 0.3 eV from measured ones on average, and anion vacancies' 0.5 eV."}, "notes": ["Charges from +2 to −2 were calculated, in a supercell of 48 atoms whose images lie 12.2 Å apart. There, at one mean-value k-point, away from Γ, VASP relaxed 15 defect structures with PBEsol, and then, with r²SCAN+rVV10, the best at each charge that the defect held. A relaxation stops, often at its first step in the second functional, once it is predicted to gain under 4 meV more in the first or 8 meV in the second, and that gain is counted. One that runs out of steps may have up to 50 meV left. The size correction (after Kumagai and Oba) uses a static permittivity of 37 to 45 by axis.", "An electron that might trap itself beside it wasn't sought. Only the nearest neighbours are listed, so longer bonds may be left out.", "The remaining notes are on the crystal's structure and ground state.", "Without spin–orbit coupling, the gap in r²SCAN+rVV10 of a compound of Pb, Bi or Po can be far wider than the real one, as it is in PbTe and Bi₂Te₃.", "With spin–orbit coupling a gap in r²SCAN+rVV10 is usually too narrow, so it needn't be nearer the real one than the gap without."], "caution": "Some of these results are doubtful; see the notes after them.", "values": {"host_band_gap_eV": 0.53, "stable_charges": [0], "further_charges_may_be_stable": true, "transition_levels": []}, "structure": {"cell": {"a": 4.42, "c": 24.235}, "sites": [["Pb", "3a", 0, 0, 0], ["Sn", "3a", 0, 0, 0.172], ["Te", "3a", 0, 0, 0.5937], ["Te", "3a", 0, 0, 0.7713]], "relaxed_in": "r²SCAN+rVV10", "starting_structure": "a calculated one from the Alexandria database"}, "ground_state": {"method": "r²SCAN+rVV10", "program": "our DFT code", "energy_above_hull_meV_per_atom": 58, "magnetic_order": "none"}, "notes_on_the_results": {"notes": ["VASP then ran HSE06 on two of the defect's structures and on the perfect cell, with the atoms held. Those are the states that were stable in r²SCAN or might become so, and the hybrid hasn't tested any other charge. The valence-band top is the perfect cell's highest level, moved by r²SCAN's step from its k-point to the true top, and the gap of 0.5 eV is HSE06's by our DFT code. Spin–orbit coupling is left out, and may narrow that gap by up to about 1 eV.", "The study in r²SCAN has these doubts. At a charge of −2, but for the move of the conduction-band bottom to HSE06's, electrons are bound hardly more deeply than in the perfect crystal, if at all, and may lie on the host. So that charge isn't counted. Whether a charge more negative than 0 is stable isn't known, since that turns on an energy that this method can't give. The hybrid ran only on its structures, so a level beside a charge of −2 isn't settled here either.", "The defect is neutral at every Fermi level, with no level found in the gap. No positive state was found to be stable in the gap. No negative state was found to be stable in the gap (though the crossing (0/−2) lies only 0.04 eV inside the conduction band).", "Counting from the valence-band top, the study from r²SCAN+rVV10's energies, in the same gap, has (0/−2) unsettled at 0.43 eV. Not all of that study's levels are settled.", "At a charge of 0, it has 6 Te at 2.98 to 3.72 Å, where Pb had 6 Te at 3.10 to 3.60 Å.", "The remaining notes are on the crystal's structure and ground state.", "Another structure of this formula, one from the Materials Project in space group R-3m, lies 53 meV per atom below the crystal."]}, "run_times": {"this_property": ["Our DFT code, r²SCAN single point, 2 runs (4 atoms): 5 s (75 k-points) and 8 s (338 k-points) on 4 vCPUs (AMD EPYC).", "Our DFT code, r²SCAN single point with band energies, 5 runs (4 atoms, 196 k-points): from 5 s (bands at 4 k-points) to 13 s (bands at 99 k-points) on 4 vCPUs (AMD EPYC), summing to 41 s.", "Our DFT code, HSE06 single point with band energies (4 atoms, 108 k-points, bands at 9 k-points): 86 s on 16 vCPUs (AMD EPYC).", "Our DFT code, r²SCAN DFPT Γ-point phonons, permittivity and Born charges with their ground state (4 atoms, 196 k-points, 784-point k-mesh for the density and further k-points of its own for the field's response): 44 s on 16 vCPUs (AMD EPYC).", "pydefect, finite-size charge corrections, 14 runs: 3 to 4 s each on 4 vCPUs (AMD EPYC), summing to 44 s.", "Its runs, timed or not, include those on the perfect crystal, and the semilocal search for the defect's structures."]}}